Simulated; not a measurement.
{"formula": "Sb", "space_group": "R-3m", "property": "sound speeds, the Debye temperature, and rough estimates of the thermal conductivity", "method": {"name": "Christoffel's equation for sound, starting from the crystal as relaxed in optB88-vdW", "program": "VASP 6.6.1", "run_in": "optB88-vdW", "by_quantity": ["Debye temperature, longitudinal speed of sound, transverse speed of sound: optB88-vdW, from the elastic constants"], "in_general": "The elastic constants, from strained cells in the ground state's own method, give the speeds and the Debye temperature. Cahill's model gives the conductivity of a glass, and Slack's formula a rough one for the crystal, with no scattering calculated and the anharmonicity guessed from Poisson's ratio. In our test on 51 measured crystals, with r²SCAN's elastic constants, Slack's was typically off by a factor of 2.6, either way. The ground state's own program gives the stresses. Our own scripts fit the elastic constants to them, and apply the published formulas."}, "values": {"longitudinal_sound_speed_of_a_polycrystal_in_km/s": 3.27, "shear_sound_speed_of_a_polycrystal_in_km/s": 1.95, "Debye_mean_of_the_sound_speeds_in_km/s": 2.05, "highest_sound_speed_in_any_direction_in_km/s": 4.13, "lowest_sound_speed_in_any_direction_in_km/s": 1.47, "acoustic_impedance_of_a_polycrystal_in_MRayl": 20.6, "Debye_temperature_from_the_elastic_constants_in_K": 192, "least_lattice_thermal_conductivity_at_300_K_by_Cahill's_model_in_W/(m_K)": 0.38, "lattice_thermal_conductivity_at_300_K_by_Slack's_formula_in_W/(m_K)": 9.9}, "structure": {"cell": {"a": 4.386, "c": 11.555}, "sites": [["Sb", "6c", 0, 0, 0.2322]], "relaxed_in": "optB88-vdW", "starting_structure": "a measured one from the Crystallography Open Database"}, "notes_on_the_results": {"notes": ["Sound, from the elastic constants by VASP's optB88-vdW: in a polycrystal 3.27 km/s lengthwise and 1.95 in shear, from a bulk modulus of 35.3 GPa, a shear modulus of 24.0 GPa and a density of 6.30 g/cm³. Its acoustic impedance is 20.6 MRayl.", "The three waves' speeds in km/s are 3.79, 2.80 and 1.47 along a; 2.42, 2.15 and 2.15 along c. Over all directions they range from 1.47 to 4.13.", "Debye temperature: 192 K, from a mean speed of 2.05 km/s, which is over the single crystal's directions and weights the slowest waves most.", "Cahill's model gives 0.38 W/(m K) at 300 K for the conductivity that its lattice would have as a glass, which is roughly the least that it could have.", "Slack's formula gives 9.9 W/(m K) at 300 K, for 2 atoms in the primitive cell and a Grüneisen parameter of 1.38, which is only guessed from Poisson's ratio, 0.22. No scattering of phonons was calculated."]}, "run_times": {"this_calculation": ["The learned potential PET-OMat, finite-difference Hessian to precondition DFT's relaxation, 4 runs (2 atoms): 7 to 8 s each on 4 vCPUs (Intel Xeon), summing to 31 s.", "VASP, optB88-vdW relaxation in a fixed cell for the elastic constants, 4 runs (2 atoms, 19×19×19 k-mesh): from 6.8 min (2 steps) to 12 min (3 steps) on 16 vCPUs, summing to 33 min.", "Together these used 9.0 vCPU-hours."]}}